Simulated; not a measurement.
{"formula": "KSr2ScCl8", "space_group": "P2/m", "property": "refractive index and optical absorption", "method": {"name": "r²SCAN+rVV10 by independent particles, moved to HSE06's gap, without excitons, local fields, phonons or spin–orbit coupling", "program": "dft", "known_error": "In our tests on 54 crystals with direct gaps over 1.2 eV, it missed the refractive index measured below the gap by 3% on average, while Abbe numbers were about a quarter too high, and absorption near the edge was often only half the measured."}, "notes": ["The onsets rest on HSE06's gap, which is too narrow in such halides, and leave out excitons, which lower a real edge and so take back part of that error. In our tests on five, that gap lay from 1.5 eV under the measured edge of absorption to 0.3 above it.", "Coordinates of k are in the reciprocal axes of the conventional cell.", "The remaining notes are on the crystal's structure and ground state.", "The gap of a halide in r²SCAN+rVV10 is typically 25 to 35% too narrow, by our tests."], "structure": {"cell": {"a": 6.286, "b": 8.765, "c": 6.512, "beta": 89.87}, "sites": [["K", "1a", 0, 0, 0], ["Sr", "2l", 0.5, 0.2532, 0.5], ["Sc", "1b", 0, 0.5, 0], ["Cl", "2m", 0.2565, 0, 0.6262], ["Cl", "2n", 0.2339, 0.5, 0.6787], ["Cl", "4o", 0.2293, 0.2968, 0.1451]], "relaxed_in": "r²SCAN+rVV10", "starting_structure": "a calculated one from the Alexandria database"}, "values": {"refractive_index_at_long_wavelengths": 1.66, "electronic_permittivity": 2.76, "refractive_index_at_589_nm": 1.69, "refractive_index_at_589_nm_by_polarisation": {"at 27° from c": 1.67, "at 27° from a": 1.69, "along b": 1.7}, "birefringence_at_long_wavelengths": 0.03, "birefringence_at_589_nm": 0.032, "abbe_number": 38, "onset_of_direct_absorption_at_1_per_μm_eV": 5.38, "onset_above_band_gap_eV": 0.09, "onset_of_direct_absorption_at_10_per_μm_eV": 5.7, "direct_absorption_at_589_nm_per_μm": 0, "efficiency_of_an_ideal_solar_cell_0.5_μm_thick_by_direct_absorption_percent": 0.0}, "ground_state": {"method": "r²SCAN+rVV10", "program": "dft", "energy_above_hull_meV_per_atom": 73, "magnetic_order": "none"}, "notes_on_the_results": {"notes": ["Every transition is moved up by 1.18 eV, which makes the least direct gap 5.33 eV, as in HSE06. The band gap in HSE06 is 5.29 eV, and without phonons nothing is absorbed between the two.", "The transition across r²SCAN+rVV10's least direct gap, at the zone-boundary point k = (0, 0.5, 0), is forbidden or nearly so: its Kane energy 2|p|²/m is under 0.01 eV. The first transition at that point whose mean Kane energy is 1 eV or more lies 0.49 eV higher.", "The polarisations' onsets lie close together: their spread, from where one reaches 1 per μm to where all do, is 0.04 eV.", "Up to 12 eV, the mean ε₂, smoothed by 0.1 eV, has peaks of 2.0 at 6.0 eV, 3.4 at 8.6 eV and 3.2 at 10.4 eV."]}, "run_times": {"this_property": ["HSE06 single point with band energies (12 atoms, 16 k-points, bands at 6 k-points): 22 s on 16 vCPUs (Intel Xeon).", "r²SCAN+rVV10 single point with independent-particle optics (12 atoms, 54 k-points, 127 bands, k·p interpolation between the k-points): 1.8 min on 4 vCPUs (Intel Xeon).", "r²SCAN+rVV10 single point with independent-particle optics (12 atoms, 54 k-points, 1 k-point for the optics, 46 empty bands): 34 s on 4 vCPUs (Intel Xeon).", "Together these used 15 vCPU-minutes."]}}